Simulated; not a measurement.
{"formula": "Mn2CoGaN", "space_group": "C2/m", "property": "a calculation that gave no result", "of": {"calculation": "magnetocrystalline anisotropy", "settings": {"functional": "r2SCAN", "self-consistent": false}}, "method": {"name": "magnetocrystalline anisotropy, for the crystal as relaxed in r²SCAN", "program": "dft"}, "notes": ["The remaining notes are on the crystal's structure and ground state.", "A non-collinear magnetic order, of which none was calculated, may be lower.", "r²SCAN can give a metal moments that are too large, or that the real one lacks, and can choose the wrong order."], "caution": "The crystal's structure or ground state is in some doubt; see the notes after the results.", "structure": {"cell": {"a": 5.546, "b": 5.507, "c": 3.864, "beta": 93.53}, "sites": [["Mn", "4e", 0.25, 0.25, 0], ["Co", "2c", 0, 0, 0.5], ["Ga", "2d", 0, 0.5, 0.5], ["N", "2a", 0, 0, 0]], "relaxed_in": "r²SCAN", "starting_structure": "a calculated one from the Alexandria database"}, "ground_state": {"method": "r²SCAN", "program": "dft", "energy_above_hull_meV_per_atom": 131, "magnetic_order": "antiferromagnetic"}, "notes_on_the_results": {"notes": ["The anisotropy is not settled, since the spins' response to spin–orbit coupling comes out unstable. An unstable response may be the method's fault, or the calculated collinear order may be no minimum.", "The remaining notes are on the crystal's structure and ground state.", "The crystal's relaxation began in space group P4/mmm with 5 atoms in the primitive cell, and didn't keep that symmetry.", "Against the structure on which the magnetic orders were first compared, the lowest one's relaxation strains the crystal by up to 4.2%."]}, "run_times": {"this_calculation": ["r²SCAN single point with force-theorem magnetic anisotropy, stopped by an error, 3 runs (10 atoms, 7×7×7 k-mesh, spin-polarised): 43 s to 1.8 min each on 16 vCPUs (AMD EPYC), summing to 3.6 min."]}}